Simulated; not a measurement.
{"formula": "Ba2SrAlGe2", "space_group": "Ibam", "property": "Bader charges", "method": {"name": "r²SCAN, with Bader's analysis of the density", "program": "our DFT code", "known_error": "In our tests on over 100 crystals, our DFT code's and VASP's mean charges of an element differed by 0.01 e in the median, and by about 0.3 e at most, in perchlorates, where our DFT code's match a calculation with all the electrons."}, "notes": ["A Bader charge is not an oxidation state: in a salt it's usually smaller, and in an alloy it also counts how the atoms share the space.", "Our own script averages the atoms' charges, and gives any maximum of the density on a bond between two like atoms of a non-metal or metalloid to those atoms.", "Electrons between the atoms, as in an electride, count as an atom's unless the density has a maximum there."], "caution": "The crystal's structure or ground state is in some doubt; see the notes after the results.", "structure": {"cell": {"a": 7.875, "b": 14.426, "c": 7.025}, "sites": [["Ba", "8j", 0.1804, 0.3174, 0], ["Sr", "4a", 0, 0, 0.25], ["Al", "4b", 0.5, 0, 0.25], ["Ge", "8j", 0.1987, 0.5849, 0]], "relaxed_in": "r²SCAN", "starting_structure": "a calculated one from the Alexandria database"}, "values": {"mean_charges_e": {"Ba": 1.04, "Sr": 1.18, "Al": 1.21, "Ge": -2.24}, "mean_basin_volumes_Å3": {"Ba": 35.2, "Sr": 24.1, "Al": 13.0, "Ge": 46.0}}, "ground_state": {"method": "r²SCAN", "program": "our DFT code", "energy_above_hull_meV_per_atom": 98, "magnetic_order": "ferromagnetic", "kind_of_order_is_decided_in_this_method": false}, "notes_on_the_results": {"notes": ["The remaining notes are on the crystal's structure and ground state.", "DFT often gives a metal weak moments that the real one lacks, so this one's may not be real."]}, "run_times": {"this_property": ["Our DFT code, r²SCAN single point with Bader charges (12 atoms, 240 k-points, spin-polarised): 63 s on 16 vCPUs (Intel Xeon)."]}}